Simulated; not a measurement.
{"film": "amorphous In–Mg oxide (In:Mg = 5:1)", "defect": "a proton", "series": "Protons in whole cells of amorphous oxides, from film to film", "method": "Plane-wave PAW DFT in our DFT code, at the one k-point (¼, ¼, ¼) and at the film's own fixed lattice. r²SCAN found the structures, with the middle of a smooth cutoff at 330 eV in the searches and then at 540 eV. HSE06, DD-PBE0 and HISS are single points at those structures, at 510 eV. DD-PBE0 has 1/ε∞ = 0.254 of exact exchange, by the film's calculated ε∞, and HISS is a double range-separated hybrid. An even number of electrons was relaxed without spin, and then tested for a lower magnetic state in r²SCAN, but not in the hybrids. \"HSE06, relaxed\" has each structure converged again in HSE06. The search alone was at the k-point (½, ½, ½). A site is named by the metals about its O in the perfect film. The proton was relaxed from three starts on every O, and from more on the lower ones, with no anneal of the film. The hydride was relaxed in holes throughout the cell, and again about the lowest. A minimum or a hop wasn't kept if its atoms that move over 0.5 Å are 20 or more, and form a chain across the cell, and so join their own images. A glass can relax for good when it's disturbed. So at low or limiting minima the defect was undone and the film relaxed, and any gain of over 0.05 eV was added back there, and at each minimum that is nearer to that film than to the first. That test can miss a gain, so a low site may still owe some of its depth to one. It can also find a gain that a form hadn't taken, which puts that form too high. At −1, H was also searched throughout the cell as a hydroxyl beside two electrons that metals trap, mostly by drawing two metals together as the O between them made way, or by making room for a lone pair on any Sn, Sb or Ge. That search was at (¼, ¼, ¼), and passed over any form whose undoing left the glass itself lower. Each such form has its own correction for images. It had no hops, so how fast it arises is unknown. Hops between those minima were then tried in rounds, the likeliest to carry the flow first, by nudged elastic bands or from guessed saddles, and each saddle was converged and relaxed down both sides. It gets the lesser of their gains, and lies no lower than either. A converged elastic band also joins its own ends, at its top, and a low one that failed to was run longer, with twice the images. A band can step over a narrow saddle or a gain, or pass through a minimum or a hop that spans the cell, and so may join its ends too low. The search paired only minima whose O lie within 3.5 Å in the perfect film, and tried at most two hops between two O. But the film can shift two O together, so a last stage also allowed pairs whose O lie further apart, and any hop that was guessed to be low. It tried those that were likely to lower the way across, in up to six rounds. The long-range barrier is the top of the lowest way that was found from a site to its own periodic image, over the cell's lowest site, without the zero-point energy. The diffusivity D is that of one defect in equilibrium on the whole periodic network, as the mean of three axes. The search aims at the lowest way in any direction, so D is often that of one channel, which repeats from cell to cell. Rates are from harmonic transition-state theory with quantum modes and no thermal expansion, times Skodje and Truhlar's tunnelling factor for a parabolic barrier. A prefactor is one saddle's rate divided by exp(−barrier/kT), so it includes the zero-point energy, which the barrier leaves out. Every method's rate has r²SCAN's prefactor, in which any other mode within 15 cm⁻¹ of zero counts as 15. The modes are the whole cell's, at the search's settings. A site's share of the time includes its vibrations' free energy, and a rate from the lowest site counts only for that site's share. Only the sites and saddles that matter most were converged at 540 eV, and have their own hybrids and modes. The rest keep the search's energies, moved as those moved on average, though a hybrid can reorder them by a few tenths of an eV. A step's free energy is never taken as lower than that of either end. Where unconverged minima more than halved D in that way, the weightiest were converged too. A missed hop would make D too low, and a missed deeper site too high. A real film also has rarer and deeper sites than one cell, and other defects that trap, so fewer defects should move more slowly there. A formation energy has the Fermi level at the same method's conduction edge, with the atoms at rest, counts O from ½O₂ and H from ½H₂, and has Kumagai and Oba's correction for a charge's images, as the mean over the cell's converged structures at that charge. The level is the Fermi level at which the lowest forms that were found at the two charges tie, wherever they lie in the cell. It's counted from that edge, so one in the gap is negative. D at the edge is for the Fermi level at the conduction edge, if the proton freely becomes the cell's lowest hydride or, where that was searched, its lowest hydroxyl beside two trapped electrons, which are assumed not to move. It counts H's own three modes in each. A hydride can in fact hop, which may raise it by several decades where the (+1/−1) level is in the gap, while a lower form at −1 would lower it. A metal counts as bonded to O and to H within 2.65 and 2.45 Å for In and 2.65 and 2.45 Å for Mg. A bond to O is broken or made if it passes that by 0.15 Å on both sides.", "film's_making": "The film is modelled by 6 cubic and periodic cells of 145 atoms, with no surface and no hydrogen of their own. They're fully oxidised (In at +3, Mg at +2), so no cation dopes them, and they have no carriers. A learned potential cooled each from a melt, at 30 K/ps from 1,900 to 700 K, at no pressure. Its cations began mixed at random, and cells so small can't show whether they would separate. 2 more of this film's cells were dropped for beginning to crystallise. r²SCAN relaxed the cells to zero pressure, though a cube keeps a shear stress, mostly of 1 to 2 GPa, and aged them: it put a vacancy (neutral, and +2) or a proton at each O, or a hydride beside each metal atom, relaxed, undid that and relaxed again, and kept forms that were over 0.04 eV lower with no O–O or metal–metal bond. A wider search can still find lower ones. A sputtered or ALD film isn't made so, and its structure may differ.", "known_errors": "The following tests are of the same methods in amorphous In–Ga–Zn oxides, and not in this film. In six cells of different compositions, r²SCAN's search went on with more starts at every O and about 70% more hops, but within its limits on which minima it pairs. That moved the barrier by at most 0.04 eV (3%), and D at 300 °C by at most 0.4 of a decade. An anneal by a learned potential, of 32 ps at up to 900 K, then led to a deeper site in two, by 0.12 and 0.18 eV (9 and 15% of the barrier, and about a decade in D), or in all six, by up to 0.5, if changes that span the cell count. In 14 cells the lowest site and the two weightiest saddles were converged again in a cell eight times as large, in r²SCAN at the lower cutoff and with no new search. The heights of 27 saddles moved by 0.12 eV (root mean square; 9% of the mean barrier), and by up to 0.3, while 1 didn't converge. None of those cells was of lowered density. Some of a site's depth in a hybrid may be a gain of the film's that r²SCAN lacks. The remaining tests were of single hops in such films. At the full cutoff and with opposite finite differences, 12 hops' r²SCAN prefactors moved by 0.08 of a decade (root mean square; 20%), but the harmonic approximation itself wasn't tested. At the same structures, 31 r²SCAN barriers differed in VASP by 0.05 eV (root mean square; 6%). Against the RPA at the same structures, 36 barriers of defects with H were on average 12% lower in r²SCAN, and 7 to 8% in HSE06 and DD-PBE0, while HISS's scattered by 12%. For 24 of bare vacancies, the root mean square difference was 5% in HSE06 and DD-PBE0, 10% in r²SCAN and 14% in HISS.", "lab_check": "Nothing that this method gives for defects in this film has been checked against measurements. Against six measured amorphous oxides with Sn or Mg, HSE06's gaps were on average 31% too narrow, and HISS's and DD-PBE0's 12 and 15% off (root mean squares). What follows is of the same method in oxides of In, Ga and Zn alone. For H⁺ in crystalline In₂O₃, HSE06's diffusivity at 450 °C was 6 times the measured one, within our bar of 30 times, but its activation energy was 44% (0.21 eV) too high, which misses our bar of 25%. In amorphous InGaZnO₄, HSE06's diffusivity (a geometric mean of eight cells) was off from four measured ones by a factor of 12 (from the logarithms' root mean square), within the bar of 30, being about 12 times too low at 100 °C and 19 times too high at 400. Its activation energy was 54% (0.44 eV) over the slope through those four, which misses the bar of 25%, and the other methods' were 46 to 68% over. The search was widened after the first comparison, in which HSE06 had a factor of 14 and 61%. The four are from one study, by way of a later paper's figure, of films rich in H whose ratio we took to be 1:1:1, and don't lie on one line: deuterium's slope up to 200 °C is 0.89 eV, and H's from 300 °C is 1.29. In crystalline ZnO, where we set no bar as measured slopes disagree, HSE06's diffusivity at 300 °C was about 85 times two measured ones, which traps may lower. Models of films' anneals and transistors' drift that were built on like calculations have missed their tests against measurements.", "cell": {"name": "cell 1", "atoms": "In50 Mg10 O85", "side_Å": 12.41, "film's_density_g/cm³": 6.47, "defects_per_cm³": "5e+20"}, "search": "387 relaxations and 360 tried hops gave 262 minima and 277 saddles that were kept. Of those, 7 sites and 9 tops were converged at 540 eV and kept, which in r²SCAN at 300 °C have 97% of the defect's time and 54% of the resistance. The main ones are given.", "lowest_sites": [{"site": "O 136 (In2Mg)", "hydrogen": [{"nearest_O_Å": 0.982, "next_O_Å": 1.95, "between_those_O_Å": 2.86, "nearest_O's_metals": "Mg at 2.07 Å (5 O), In at 2.23 Å (6 O), In at 2.25 Å (6 O)", "Bader_charge_e": 0.6}], "film's_change": {"furthest_move": "O by 0.34 Å"}, "over_the_lowest_eV": {"r²SCAN": 0.0, "HSE06": 0.0, "DD-PBE0": 0.0, "HISS": 0.0, "HSE06, relaxed": 0.0}, "share_of_the_defect's_time_in_r²SCAN": {"100 °C": "84%", "400 °C": "29%"}}, {"site": "O 67 (In2Mg2)", "hydrogen": [{"nearest_O_Å": 0.98, "next_O_Å": 1.89, "between_those_O_Å": 2.82, "nearest_O's_metals": "Mg at 2.05 Å (5 O), Mg at 2.15 Å (5 O), In at 2.19 Å (6 O)", "Bader_charge_e": 0.6}], "film's_change": {"furthest_move": "In by 1.32 Å", "move_over_0.5_Å": "2 In and 1 O", "bonds_broken": "4 In–O", "bonds_made": "3 In–O and 1 Mg–O"}, "over_the_lowest_eV": {"r²SCAN": 0.16, "HSE06": 0.16, "DD-PBE0": 0.15, "HISS": 0.18, "HSE06, relaxed": 0.15}, "share_of_the_defect's_time_in_r²SCAN": {"100 °C": "8%", "400 °C": "24%"}}], "lowest_way_across_in_r²SCAN": {"steps": 21, "sites": "O 130 (In3Mg), O 126 (In3), O 95 (In3Mg), O 141 (In2Mg), O 136 (In2Mg), O 144 (In4), O 86 (In3), O 74 (In3), O 122 (InMg3), O 100 (InMg3), O 130 (In3Mg)"}, "limiting_steps": [{"step": "the proton moves to another O", "top": "a saddle", "sites": ["InMg3", "In3Mg"], "H_moves_Å": 2.48, "film's_change": {"furthest_move": "Mg by 0.78 Å", "move_over_0.5_Å": "1 Mg and 1 In", "bonds_broken": "1 In–O and 1 Mg–O", "bonds_made": "1 Mg–O"}, "hydrogen": [{"nearest_O_Å": 1.114, "next_O_Å": 1.35, "between_those_O_Å": 2.42, "nearest_O's_metals": "Mg at 2.00 Å (4 O), In at 2.23 Å (5 O), In at 2.40 Å (6 O), Mg at 2.42 Å (6 O)", "Bader_charge_e": 0.58}], "atoms_within_3.5_Å_of_the_moving_H_xyz": "H 0.00 0.00 0.00; O 0.78 0.33 0.72; O -1.21 -0.41 -0.44; In -0.67 -1.48 1.32; Mg -1.35 1.46 0.74; O 1.00 -0.04 -2.10; In 1.36 1.75 -0.90; Mg -0.96 -0.35 -2.55; O 1.14 -2.58 0.26; O -0.42 2.78 -0.49; O -1.90 0.08 2.26; Mg 1.22 1.60 2.20; In 1.39 -2.19 -1.75; O 0.80 -1.66 2.85", "over_the_lowest_site_eV": {"r²SCAN": 1.39, "HSE06": 1.32, "DD-PBE0": 1.33, "HISS": 1.32, "HSE06, relaxed": 1.32}, "share_of_the_network's_resistance_in_r²SCAN": {"100 °C": "36%", "400 °C": "11%"}, "sets_the_barrier_in": ["r²SCAN", "HSE06", "DD-PBE0", "HSE06, relaxed"]}, {"step": "the proton turns on its O", "top": "a saddle", "sites": ["In3Mg"], "H_moves_Å": 1.79, "film's_change": {"furthest_move": "O by 1.18 Å", "move_over_0.5_Å": "2 O", "bonds_broken": "2 In–O and 1 Mg–O", "bonds_made": "3 In–O"}, "hydrogen": [{"nearest_O_Å": 0.967, "next_O_Å": 2.5, "between_those_O_Å": 2.96, "nearest_O's_metals": "Mg at 1.98 Å (4 O), In at 2.22 Å (5 O), In at 2.35 Å (5 O)", "Bader_charge_e": 0.56}], "atoms_within_3.5_Å_of_the_moving_H_xyz": "H 0.00 0.00 0.00; O -0.05 -0.71 -0.66; Mg 0.18 -2.19 0.64; O -2.07 1.40 -0.17; In -0.59 1.88 -1.57; O 1.77 -1.40 1.47; In 1.41 -1.00 -2.31; O 1.27 1.11 -2.41; In -1.93 -1.39 -1.87; O -2.67 -1.74 0.00; O 0.15 2.52 2.04; In -1.90 2.03 1.82; O 0.92 3.15 -0.78; O -0.77 -2.29 2.39; O -2.02 0.59 -2.71", "imaginary_wavenumber_cm⁻¹": 168, "over_the_lowest_site_eV": {"r²SCAN": 1.29, "HSE06": 1.19, "DD-PBE0": 1.19, "HISS": 1.12, "HSE06, relaxed": 1.18}, "prefactor_from_r²SCAN's_lowest_site_THz": {"100 °C": 1.0, "200 °C": 1.2, "300 °C": 1.3, "400 °C": 1.4}, "share_of_the_network's_resistance_in_r²SCAN": {"100 °C": "30%", "400 °C": "11%"}}, {"step": "the proton turns on its O", "top": "a saddle", "sites": ["In4"], "H_moves_Å": 2.48, "film's_change": {"furthest_move": "O by 0.50 Å"}, "hydrogen": [{"nearest_O_Å": 0.97, "next_O_Å": 1.9, "between_those_O_Å": 2.76, "nearest_O's_metals": "In at 2.11 Å (5 O), In at 2.19 Å (6 O), In at 2.51 Å (6 O)", "Bader_charge_e": 0.58}], "atoms_within_3.5_Å_of_the_moving_H_xyz": "H 0.00 0.00 0.00; O -0.81 -0.54 0.05; O 0.76 1.73 0.19; In -0.17 0.87 2.03; O 1.44 -0.49 1.79; In -0.47 -1.77 -1.63; In 0.18 1.71 -1.77; O 0.50 -0.21 -2.64; O 1.19 -2.50 -0.48; In -2.96 -0.71 0.42; O -2.28 0.50 2.15; In 2.95 0.72 1.06; In 1.63 -2.52 1.63", "imaginary_wavenumber_cm⁻¹": 326, "over_the_lowest_site_eV": {"r²SCAN": 1.32, "HSE06": 1.27, "DD-PBE0": 1.27, "HISS": 1.24, "HSE06, relaxed": 1.27}, "prefactor_from_r²SCAN's_lowest_site_THz": {"100 °C": 10.0, "200 °C": 11.0, "300 °C": 11.0, "400 °C": 11.0}, "share_of_the_network's_resistance_in_r²SCAN": {"100 °C": "7%", "400 °C": "3%"}}, {"step": "the proton moves to another O, with its O–H bond whole at the top", "top": "a saddle", "sites": ["In3", "InMg3"], "H_moves_Å": 2.48, "film's_change": {"furthest_move": "O by 0.86 Å", "move_over_0.5_Å": "3 O, 2 In and 1 Mg", "bonds_broken": "3 In–O and 1 Mg–O", "bonds_made": "4 In–O and 1 Mg–O"}, "hydrogen": [{"nearest_O_Å": 1.033, "next_O_Å": 1.51, "between_those_O_Å": 2.52, "nearest_O's_metals": "In at 2.14 Å (6 O), In at 2.15 Å (5 O)", "Bader_charge_e": 0.57}], "atoms_within_3.5_Å_of_the_moving_H_xyz": "H 0.00 0.00 0.00; O -0.45 -0.04 0.93; O 0.33 -0.20 -1.46; Mg 0.60 1.73 -1.00; In -0.55 -2.08 0.28; In -2.31 0.66 0.11; Mg 2.07 -1.01 -1.33; O -1.34 2.11 -1.07; O -2.29 -1.11 -1.10; O 1.58 -2.40 0.19; O 3.07 -0.05 0.37; Mg -1.16 -0.70 -2.80; O 1.60 2.64 0.60; In 2.36 -1.46 1.86; O -0.02 -2.11 2.63", "imaginary_wavenumber_cm⁻¹": 76, "over_the_lowest_site_eV": {"r²SCAN": 1.27, "HSE06": 1.29, "DD-PBE0": 1.3, "HISS": 1.41, "HSE06, relaxed": 1.29}, "prefactor_from_r²SCAN's_lowest_site_THz": {"100 °C": 22.0, "200 °C": 18.0, "300 °C": 16.0, "400 °C": 14.0}, "share_of_the_network's_resistance_in_r²SCAN": {"100 °C": "1%", "400 °C": "2%"}, "sets_the_barrier_in": ["HISS"]}], "long-range_barrier_eV": {"r²SCAN": 1.39, "HSE06": 1.32, "DD-PBE0": 1.33, "HISS": 1.41, "HSE06, relaxed": 1.32}, "its_range_across_methods": {"eV": 0.09, "percent_of_their_mean": 6}, "that_barrier_plus_the_lowest_site's_formation_energy_eV": {"r²SCAN": -0.16, "HSE06": -0.11, "DD-PBE0": 0.21, "HISS": 0.29, "HSE06, relaxed": -0.08}, "level_(+1/−1)_between_the_lowest_forms,_with_H⁻_alone_at_−1,_from_the_conduction_edge_eV": {"r²SCAN": 1.33, "HSE06": 1.21, "DD-PBE0": 0.89, "HISS": 0.86, "HSE06, relaxed": 1.16}, "that_level_with_the_lower_of_H⁻_and_a_hydroxyl_beside_two_trapped_electrons_eV": {"r²SCAN": 1.08, "HSE06": 0.97, "DD-PBE0": 0.66, "HISS": 0.75, "HSE06, relaxed": 0.79}, "methods_agree_on_that_one's_sign": true, "note_on_it": "In r²SCAN it rests on a shallow trap, whose electrons the band may take in a larger cell.", "diffusivity": {"100 °C": {"log10_of_D_in_cm²/s": {"r²SCAN": -19.8, "HSE06": -19.1, "DD-PBE0": -19.2, "HISS": -19.9, "HSE06, relaxed": -19.1}, "range_in_decades": 0.8, "log10_of_D_at_the_edge": "the same", "proton's_over_deuteron's_in_r²SCAN": 2.1}, "200 °C": {"log10_of_D_in_cm²/s": {"r²SCAN": -16.1, "HSE06": -15.6, "DD-PBE0": -15.6, "HISS": -16.0, "HSE06, relaxed": -15.5}, "range_in_decades": 0.6, "log10_of_D_at_the_edge": "the same", "proton's_over_deuteron's_in_r²SCAN": 1.7}, "300 °C": {"log10_of_D_in_cm²/s": {"r²SCAN": -13.8, "HSE06": -13.3, "DD-PBE0": -13.3, "HISS": -13.5, "HSE06, relaxed": -13.3}, "range_in_decades": 0.5, "log10_of_D_at_the_edge": "the same", "proton's_over_deuteron's_in_r²SCAN": 1.6}, "400 °C": {"log10_of_D_in_cm²/s": {"r²SCAN": -12.1, "HSE06": -11.7, "DD-PBE0": -11.7, "HISS": -11.8, "HSE06, relaxed": -11.7}, "range_in_decades": 0.5, "log10_of_D_at_the_edge": "the same", "proton's_over_deuteron's_in_r²SCAN": 1.5}}, "Arrhenius_fit_of_D": {"activation_energy_eV": {"r²SCAN": 1.28, "HSE06": 1.24, "DD-PBE0": 1.24, "HISS": 1.35, "HSE06, relaxed": 1.24}, "log10_of_D0_in_cm²/s": {"r²SCAN": -2.5, "HSE06": -2.4, "DD-PBE0": -2.4, "HISS": -1.7, "HSE06, relaxed": -2.4}}, "notes": ["The defect was undone at 42 minima of charge +1, and the film gained under 0.05 eV at each.", "At 1 of these sites and saddles the modes failed, or didn't suit a minimum or a saddle, so the others' stand in."], "run_times": ["rough r²SCAN relaxations of a search, in our DFT code, 47 runs (145 atoms): 28 to 255 s each on 4 vCPUs (AMD EPYC, Intel Xeon).", "rough r²SCAN searches for saddles, from guesses or nudged elastic bands, with their descents, in our DFT code, 356 runs (146 atoms): 77 to 3,058 s each on 4 vCPUs (AMD EPYC, Intel Xeon).", "r²SCAN relaxation and single point, in our DFT code, 7 runs (146 atoms): 228 to 778 s each on 8 vCPUs (AMD EPYC, Intel Xeon).", "single points in HSE06, DD-PBE0, HISS, with the search for lower states, in our DFT code, 9 runs (146 atoms): 38 to 60 s each on one H100.", "HSE06 relaxation and single point, in our DFT code, 4 runs (146 atoms): 313 to 876 s each on 16 vCPUs (AMD EPYC, Intel Xeon).", "the whole cell's rough r²SCAN force constants, by finite differences, in our DFT code, 11 runs (146 atoms): 1,450 to 5,209 s each on 16 vCPUs (AMD EPYC, Intel Xeon).", "single points in HSE06, DD-PBE0, HISS, with the search for lower states, in our DFT code, 7 runs (146 atoms): 453 to 784 s each on 16 vCPUs (AMD EPYC, Intel Xeon).", "HSE06 relaxation and single point, in our DFT code, 3 runs (146 atoms): 21 to 24 s each on one H100.", "r²SCAN saddle search and single point, in our DFT code, 9 runs (146 atoms): 212 to 494 s each on 8 vCPUs (AMD EPYC, Intel Xeon).", "HSE06 saddle search and single point, in our DFT code, 5 runs (146 atoms): 695 to 1,088 s each on 16 vCPUs (AMD EPYC, Intel Xeon).", "the whole cell's rough r²SCAN force constants, by finite differences, in our DFT code, 5 runs (146 atoms): 119 to 147 s each on one H100.", "HSE06 saddle search and single point, in our DFT code, 4 runs (146 atoms): 26 to 60 s each on one H100.", "the molecule H₂ in each method, in our DFT code (2 atoms): 42 s on one H200."]}